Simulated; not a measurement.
{"formula": "Cm2PoS2", "space_group": "P-3m1", "property": "refractive index and optical absorption", "method": {"name": "r²SCAN+rVV10 by independent particles, moved to HSE06's gap, without excitons, local fields, phonons or spin–orbit coupling", "program": "dft", "known_error": "We have no test on magnets, and in our tests on 54 other crystals with direct gaps over 1.2 eV, it missed the refractive index measured below the gap by 3% on average."}, "notes": ["Spin–orbit coupling, which is left out, narrows the band gap by an estimated 0.59 eV, and may move the onsets by as much. A solar cell's efficiency could be far from this one.", "The onsets share the error of HSE06's gap. We have no test on such magnets, and in our tests on four magnetic dioxides of actinides HSE06 missed the measured gap by 0.3 eV on average.", "The remaining notes are on the crystal's structure and ground state.", "Rough estimates, from structures that learned potentials relaxed, put some other structures of this formula higher, and DFT didn't calculate them.", "Nearly all the compounds of Cm and Po from which the hull is built are copies of like elements' compounds, so a missing competing phase is likelier than usual.", "Without spin–orbit coupling, the gap in r²SCAN+rVV10 of a compound of Pb, Bi or Po can be far wider than the real one, as it is in PbTe and Bi₂Te₃.", "With spin–orbit coupling a gap in r²SCAN+rVV10 is usually too narrow, so it needn't be nearer the real one than the gap without.", "r²SCAN+rVV10 can choose the wrong magnetic order, or give one to a crystal that really has none."], "caution": "Some of these results are doubtful; see the notes after them.", "values": {"refractive_index_at_long_wavelengths": 2.78, "electronic_permittivity": 7.72, "refractive_index_at_589_nm": 3.04, "refractive_index_at_589_nm_by_polarisation": {"across c": 3.04, "along c": 3.03}, "birefringence_at_long_wavelengths": 0.002, "birefringence_at_589_nm": 0.01, "abbe_number": null, "onset_of_direct_absorption_at_1_per_μm_eV": 2.88, "onset_above_band_gap_eV": 0.55, "onset_of_direct_absorption_at_10_per_μm_eV": 3.06, "direct_absorption_at_589_nm_per_μm": 0, "efficiency_of_an_ideal_solar_cell_0.5_μm_thick_by_direct_absorption_percent": 4.7}, "structure": {"cell": {"a": 4.587, "c": 7.781}, "sites": [["Cm", "2d", "1/3", "2/3", 0.2727], ["Po", "1a", 0, 0, 0], ["S", "2d", "1/3", "2/3", 0.634]], "relaxed_in": "r²SCAN+rVV10", "starting_structure": "a guess, made by putting other elements into another crystal's structure, with its cell estimated from like compounds, by learned potentials and a fit to DFT's volumes"}, "ground_state": {"method": "r²SCAN+rVV10", "program": "dft", "energy_above_hull_meV_per_atom": 0, "magnetic_order": "antiferromagnetic"}, "notes_on_the_results": {"notes": ["Every transition is moved up by 0.71 eV, which makes the least direct gap 2.85 eV, as in HSE06. The band gap in HSE06 is 2.33 eV, and without phonons nothing is absorbed between the two.", "The transition across r²SCAN+rVV10's least direct gap, at Γ, is weak: its Kane energy 2|p|²/m is 0.12 eV, as a mean over polarisations (0.00 across c and 0.35 along c). The first transition at that point whose mean Kane energy is 1 eV or more lies 0.35 eV higher.", "The polarisations' onsets lie close together: their spread, from where one reaches 1 per μm to where all do, is 0.06 eV.", "Up to 10 eV, the mean ε₂, smoothed by 0.1 eV, has peaks of 12 at 4.0 eV and 12 at 5.6 eV.", "The mean index rises by 0.2665 from 656 to 486 nm, for an Abbe number of 7.7, which doesn't count, since with phonons the crystal would absorb some of that light across its indirect gap.", "Sunlight (AM1.5G) offers 8.5 mA/cm² above the band gap of 2.33 eV, of which a film 500 nm thick on a mirror, with no reflection at its front, absorbs 2.6 by direct transitions. With only the radiative loss of a perfect absorber with that gap, a film's efficiency would be 4.7%. With so indirect a gap a real film also absorbs with a phonon's help, as silicon does, and could be far more efficient.", "In a magnet one shift for all transitions is crude, and those within an ion's own shell, which colour many such crystals, are missing. If p, d or f levels of Cm and Po form a band edge, spin–orbit coupling mixes them, which can brighten a weak or forbidden transition, though not one that parity forbids. r²SCAN+rVV10 misplaces the f levels of Cm, so the transitions from or to them are unreliable."]}, "run_times": {"this_property": ["HSE06 single point with band energies (5 atoms, 75 k-points, bands at 7 k-points, spin-polarised): 1.8 min on 16 vCPUs (AMD EPYC).", "r²SCAN+rVV10 single point with independent-particle optics, 2 runs (5 atoms, 320 k-points, spin-polarised): 41 s (1 k-point for the optics, 34 empty bands) and 5.0 min (50 empty bands, k·p interpolation between the k-points) on 4 vCPUs (AMD EPYC).", "Together these used 51 vCPU-minutes."]}}